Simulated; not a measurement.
{"formula": "Ca2PtSnO6", "space_group": "P2_1/c", "property": "point defect", "of": {"defect": "Sn vacancy"}, "method": {"name": "HSE06 supercell at one k-point, with the atoms held where r²SCAN left them after a search in PBEsol, and corrected for its size", "program": "VASP 6.6.1, with our DFT code for the band gap and the permittivities, and pydefect 0.10.1 for the correction"}, "notes": ["Charges from +2 to −4 were calculated, in a supercell of 80 atoms whose images lie 10.9 Å apart. There, at one mean-value k-point, away from Γ, VASP relaxed 52 defect structures with PBEsol, and then, with r²SCAN, the best at each charge that the defect held. A relaxation stops, often at its first step in the second functional, once it is predicted to gain under 4 meV more in the first or 8 meV in the second, and that gain is counted. One that runs out of steps may have up to 50 meV left. The size correction (after Kumagai and Oba) uses a static permittivity of 12.8 to 15.7 by axis.", "At a charge of −2 or above, the vacancy's holes can bond the anions around it in many ways. So further starting structures brought those anions together, or moved one towards the empty site. The most promising new structures, if any, were also relaxed in r²SCAN, and count where it finds them clearly lower. A still lower one isn't ruled out. This method has missed carriers that trap themselves on low-spin Co in its oxides, so it may miss one on Pt here, and a level near a band edge may in truth be deeper.", "Each charge's spin was chosen at a k-point that splits degenerate levels, and in PBEsol unless another came close there, so a higher one may be the true one.", "In such a compound of Pt, HSE06's gap may be too wide as well as too narrow, and the levels' depths err with it.", "The remaining notes are on the crystal's structure and ground state.", "In our tests on compounds of Rh, Ir, Pd, Pt or Au with oxygen or a halogen, the gap in r²SCAN was typically 30 to 50% narrower than HSE06's, which may itself be too wide."], "caution": "Some of these results are doubtful; see the notes after them.", "values": {"host_band_gap_eV": 2.76, "stable_charges": [0, -1, -2, -3, -4], "further_charges_may_be_stable": true, "transition_levels": [{"charges": "0/-1", "above_valence_band_eV": null, "below_conduction_band_eV": null}, {"charges": "-1/-2", "above_valence_band_eV": null, "below_conduction_band_eV": null}, {"charges": "-2/-3", "above_valence_band_eV": 0.91, "below_conduction_band_eV": 1.84}, {"charges": "-3/-4", "above_valence_band_eV": null, "below_conduction_band_eV": null}]}, "structure": {"cell": {"a": 5.456, "b": 5.64, "c": 9.451, "beta": 124.56}, "sites": [["Ca", "4e", 0.2319, 0.0589, 0.7487], ["Pt", "2a", 0, 0, 0], ["Sn", "2d", 0.5, 0, 0.5], ["O", "4e", 0.1398, 0.2014, 0.4462], ["O", "4e", 0.245, 0.6999, 0.4441], ["O", "4e", 0.3537, 0.0382, 0.2471]], "relaxed_in": "r²SCAN", "starting_structure": "a calculated one from the Alexandria database"}, "ground_state": {"method": "r²SCAN", "program": "our DFT code", "energy_above_hull_meV_per_atom": 37, "magnetic_order": "none"}, "notes_on_the_results": {"notes": ["VASP then ran HSE06 on six of the defect's structures and on the perfect cell, with the atoms held. Those are the states that were stable in r²SCAN or might become so, and the hybrid hasn't tested any other charge. The valence-band top is the perfect cell's highest level, moved by r²SCAN's step from its k-point to the true top, and the gap of 2.8 eV is HSE06's by our DFT code. These values leave out spin–orbit coupling, which narrows the ground state's gap by 0.09 eV.", "A carrier that is widely spread in r²SCAN isn't shown to be localised in the hybrid. In so small a cell its exchange with itself and the size correction then make its level too deep, so that isn't settled. In our tests such acceptors came out 0.15 to 0.35 eV deeper than measured.", "A hybrid can put a charge's structures and spins in another order than r²SCAN does, and tends to favour bonds between anions. So any other one that r²SCAN had relaxed was to be repeated too, if by r²SCAN's differences of energy it would come within 0.2 eV of being stable in HSE06, within 0.5 eV at a charge that HSE06 hadn't yet run, or within 0.8 eV where it has more such bonds than r²SCAN's choice. That added one run, at a charge of −2, but that changes none of the stable states.", "As the Fermi level rises through the gap, the defect's charge goes from 0 to −1, then −2, then −3, then −4. (0/−1) isn't settled: at a charge of 0, a further hole may well be held like the one before it, but this method can't show by how much. (−1/−2) isn't settled, and came out 0.70 eV above the valence-band top and 2.05 eV below the conduction-band bottom. (−2/−3) lies 0.91 eV above the valence-band top and 1.84 eV below the conduction-band bottom. It isn't known whether the defect can turn positive.", "At a charge of −4, its 6 nearest O (at first 2.06 Å away) move about 0.1 Å outwards. At a charge of −3, with one unpaired electron and 77% of the atoms' spin on one O and one Pt, its 6 nearest O (at first 2.06 Å away) move about 0.1 Å outwards. At a charge of −2, with two unpaired electrons and 63% of the atoms' spin on four O and two Pt, its 6 nearest O (at first 2.06 Å away) move about 0.1 Å outwards. At a charge of −1, with one unpaired electron and 65% of the atoms' spin on three O and three Pt, its 6 nearest O (at first 2.06 Å away) move about 0.1 Å outwards.", "At a charge of −1, HSE06 leaves a force of 0.8 eV/Å, net of any in the perfect cell, on an atom, so that state might gain up to some tenths of an eV by relaxing.", "These further numbers aren't settled. By HSE06's own states, at 0, −1, −2, −3 and −4, (0/−1) lies 0.39 eV inside the valence band. The energy of so spread a hole depends on the cell. At its one k-point, the perfect crystal's highest filled level lies 0.15 eV below the valence-band top, and the hole gains up to 0.14 eV by exchange with itself.", "At one or more charges, the potentials at the distant atoms, on which the correction for the supercell's size is aligned, disagree among themselves. So that correction is unusually uncertain there, and the values that it's likeliest to spoil aren't given."], "on_the_method": {"known_error": "This sort of defect wasn't checked systematically, but donors' levels deeper than 0.1 eV were 0.3 eV from measured ones on average, and anion vacancies' 0.5 eV."}}, "run_times": {"this_property": ["Our DFT code, r²SCAN single point (20 atoms, 36 k-points): 11 s on 4 vCPUs (AMD EPYC).", "Our DFT code, HSE06 single point with band energies (20 atoms, 40 k-points, bands at 2 k-points): 87 s on 16 vCPUs (AMD EPYC).", "Our DFT code, r²SCAN single point with band energies (20 atoms, 72 k-points, bands at 4 k-points): 14 s on 4 vCPUs (AMD EPYC).", "Our DFT code, r²SCAN DFPT Γ-point phonons, permittivity and Born charges with their ground state (20 atoms, 72 k-points, further k-points of its own for the field's response): 91 s on 16 vCPUs (AMD EPYC).", "pydefect, finite-size charge corrections, 53 runs: 2 to 4 s each on 4 vCPUs, summing to 2.2 min.", "Its runs, timed or not, include those on the perfect crystal, and the semilocal search for the defect's structures."]}}